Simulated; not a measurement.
{"formula": "Zr3GeN2", "space_group": "P6_3/mmc", "property": "relaxed structure and formation energy", "method": {"name": "r²SCAN", "program": "dft", "known_error": "On compounds other than oxides and halides in our tests, it missed measured formation enthalpies by 0.06 eV per atom and volumes by 1.6% on average. Its competing phases and elements may have used any of our builds. Put on one zero, their energies agreed within 0.13 meV per atom in nine of ten, but about one magnetic run in fifty ended in another state."}, "notes": ["A learned potential took the relaxation's first steps, and DFT finished it. No distortion of lower symmetry was looked for, except any that an order of spins or orbitals brings, so the crystal may be unstable against one.", "The hull is built from a list of measured and predicted phases of these elements, in the same method. Most of those were relaxed by a learned potential and then loosely by DFT, which in a few left the potential's cell as it was.", "In our tests the cohesive energies of 22 transition metals missed by 0.4 eV per atom on average, and a compound carries its elements' errors in proportion.", "The states at the Fermi level are averaged over about 0.1 eV.", "A label such as Zr1 counts that element's sites, in the structure's order.", "The formation energy is relative to ω-Zr (lower in r²SCAN than its usual form), diamond Ge and N₂ molecules.", "Our list of phases has no other structure of this formula, so none was compared."], "structure": {"cell": {"a": 3.233, "c": 19.228}, "sites": [["Zr", "2a", 0, 0, 0], ["Zr", "4f", "1/3", "2/3", 0.1373], ["Ge", "2b", 0, 0, 0.25], ["N", "4f", "1/3", "2/3", 0.5678]], "relaxed_in": "r²SCAN", "before_relaxation": {"source": "a calculated one from the Open Quantum Materials Database", "space_group": "P6_3/mmc", "cell": {"a": 3.243, "c": 19.301}, "sites": [["Zr", "2a", 0, 0, 0], ["Zr", "4f", "1/3", "2/3", 0.1372], ["Ge", "2b", 0, 0, 0.25], ["N", "4f", "1/3", "2/3", 0.5685]]}}, "values": {"formation_energy_eV_per_atom": -1.491, "energy_above_hull_meV_per_atom": 102, "cohesive_energy_eV_per_atom": 6.58, "band_gap_eV": 0.0, "states_at_fermi_level_per_eV_per_atom": 0.3, "unenhanced_sommerfeld_coefficient_mJ_per_K2_per_mol_of_atoms": 0.72, "density_g_per_cm3": 7.14, "volume_Å3_per_atom": 14.5, "magnetic_order": "none", "dimensions_of_bonding": 3, "is_polar": false, "nearest_neighbours_Å": {"Zr–N": 2.28, "Zr–Ge": 2.86}, "neighbours": {"Zr1": "6 N at 2.28 Å and 12 Zr at 3.23 Å [ZrN₆ octahedron]", "Zr2": "3 N at 2.30 Å, 3 Ge at 2.86 Å and 9 Zr at 3.23 Å", "Ge": "6 Zr at 2.86 Å", "N": "6 Zr (3 at 2.28 and 3 at 2.30 Å) [NZr₆ octahedron]"}, "shortest_distances_of_other_pairs_Å": {"Ge–Ge": 3.23}, "lowest_mixture_of_other_formulas": [{"formula": "ZrN", "space_group": "P6_3/mmc", "share_of_atoms": 0.667, "formation_energy_eV_per_atom": -1.953, "structure_is_from": "our own calculations"}, {"formula": "ZrGe", "space_group": "Pnma", "share_of_atoms": 0.333, "formation_energy_eV_per_atom": -0.875, "structure_is_from": "the Materials Project"}], "energy_above_that_mixture_meV_per_atom": 102}, "notes_on_the_results": {"notes": ["Through its 6 N, Zr1 shares edges with 12 Zr, and corners with 6 Zr (Zr–N–Zr 179°). Through its 3 N, Zr2 shares edges with 3 Zr, and corners with 9 Zr (Zr–N–Zr 90 to 179°). That count leaves out Ge.", "The ZrN in the mixture lies 16 meV per atom below a measured form, which is in space group Fm-3m (COD 1538058).", "No lower state came from starting with parallel spins."]}, "run_times": {"relaxation_and_ground_state": ["The learned potential PET-MAD, first guess at the structure, which DFT may not use (12 atoms): 12 s on 4 vCPUs (AMD EPYC).", "r²SCAN single point, 5 runs (12 atoms): from 12 s (242 k-points, light settings) to 22 s (242 k-points, spin-polarised, light settings) on 4 vCPUs (AMD EPYC), summing to 81 s.", "r²SCAN relaxation (12 atoms, 242 k-points, 6 steps): 11 s on 16 vCPUs (AMD EPYC).", "r²SCAN single point with band energies (12 atoms, 288 k-points, bands at 138 k-points): 12 s on 16 vCPUs (AMD EPYC).", "Together these used 12 vCPU-minutes."]}}